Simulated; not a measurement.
{"formula": "Zr3TiSn", "space_group": "P2_1/c", "property": "magnetic ground state among collinear orders", "method": {"name": "r²SCAN", "program": "dft", "known_error": "On metals with no moment on V to Ni or in an f shell in our tests, it told rightly whether a magnet has a net moment or is an antiferromagnet in 4 of 7, gave moments to 7 of 18 that have no magnetic order, and made weak magnets' moments several times too large. Its competing phases and elements may have used any of our builds. Put on one zero, their energies agreed within 0.13 meV per atom in nine of ten, but about one magnetic run in fifty ended in another state."}, "notes": ["The moments are spins alone, and a site's is that within a sphere whose radius is about 0.4 of its atom's shortest bond.", "A label such as Zr1 counts that element's sites, in the structure's order.", "The values with spin–orbit coupling rest on a further run, with no atom moved and the spins started along c. All the others leave it out.", "r²SCAN can give a metal moments that are too large, or that the real one lacks, and can choose the wrong order."], "caution": "Some of these results are doubtful; see the notes after them.", "values": {"magnetic_order": "antiferromagnetic", "kind_of_order_is_decided_in_this_method": true, "net_moment_μB_per_formula_unit": 0.0, "site_moments_μB": {"Zr1": [0.12, -0.12, 0.03, -0.03], "Zr3": [0.12, -0.12, 0.0], "Ti": [0.91, -0.91]}, "with_spin_orbit": {"sizes_of_spin_moments_μB": {"Ti": 0.91}}, "without_it_on_the_same_k_points": {"sizes_of_spin_moments_μB": {"Ti": 0.91}}, "list_of_orders": [{"order": "the ground state's order (spins opposed in all of the Ti–Ti pairs at 2.98 Å, none at 5.29 Å, half at 5.43 Å and none at 5.52 Å)", "energy_meV_per_magnetic_atom": -37}, {"order": "spins opposed in all of the Ti–Ti pairs at 2.98 Å, all at 5.29 Å, all at 5.43 Å and all at 5.52 Å", "energy_meV_per_magnetic_atom": -28}, {"order": "spins opposed in all of the Ti–Ti pairs at 2.98 Å, all at 5.29 Å, none at 5.43 Å and all at 5.52 Å", "energy_meV_per_magnetic_atom": -28}, {"order": "parallel spins (0.6 μB on Ti)", "energy_meV_per_magnetic_atom": 0}]}, "structure": {"cell": {"a": 7.552, "b": 6.087, "c": 10.393, "beta": 114.93}, "sites": [["Zr", "4e", 0.0089, 0.0917, 0.2602], ["Zr", "4e", 0.2062, 0.1181, 0.0421], ["Zr", "4e", 0.3973, 0.651, 0.8685], ["Ti", "4e", 0.1894, 0.6214, 0.0586], ["Sn", "4e", 0.3956, 0.1508, 0.8293]], "relaxed_in": "r²SCAN", "starting_structure": "a calculated one from the Alexandria database"}, "ground_state": {"method": "r²SCAN", "program": "dft", "energy_above_hull_meV_per_atom": 73}, "notes_on_the_results": {"notes": ["By their coarse meshes of k-points, the list's energies can be several meV off.", "Spins are opposed in all of the Ti–Ti pairs at 2.98 Å.", "This is the lowest state found from 21 collinear starts. The list's distances and energies, per Ti, are from rougher runs with fewer k-points, on one structure close to the final one. With the two compared states relaxed and with the full k-points, this state lies 25 meV per Ti below parallel spins. The list leaves out further states, from +1.4 up.", "In its magnetic order, a distortion shifts atoms by up to 0.01 Å, which is averaged out in the structure that is given."]}}